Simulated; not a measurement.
{"formula": "Nb2NiRuSn2", "space_group": "I-42d", "property": "point defect", "of": {"defect": "interstitial H"}, "method": {"name": "HSE06 supercell at one k-point, with the atoms held where r²SCAN left them after a search in PBEsol, and corrected for its size", "program": "VASP 6.6.1, with our DFT code for the band gap and the permittivities, and pydefect 0.10.1 for the correction", "known_error": "Hydrogen's levels were 0.09 eV from measured ones on average in eight semiconductors."}, "notes": ["Charges from +1 to −1 were calculated, in a supercell of 60 atoms whose images lie 11.4 Å apart. There, at one mean-value k-point, away from Γ, VASP relaxed 13 defect structures with PBEsol, and then, with r²SCAN, the best at each charge that the defect held. A relaxation stops, often at its first step in the second functional, once it is predicted to gain under 4 meV more in the first or 8 meV in the second, and that gain is counted. One that runs out of steps may have up to 50 meV left. The size correction (after Kumagai and Oba) uses a static permittivity of 35 to 36 by axis.", "This method can miss carriers that trap themselves on low-spin Co in its oxides, so it may miss one on Ni and Ru here, and a shallow level may in truth be deep.", "Only its likeliest places were calculated, so a lower one may have been missed. Only the nearest neighbours are listed, so longer bonds may be left out.", "A shallow level's depth isn't the hybrid's own, since the model takes its mass and permittivity from the study in r²SCAN.", "The remaining notes are on the crystal's structure and ground state.", "In an intermetallic compound, boride, carbide or silicide of a transition metal, the gap in r²SCAN can be too wide as well as too narrow."], "caution": "Some of these results are doubtful; see the notes after them.", "values": {"host_band_gap_eV": 0.57, "stable_charges": [1, 0], "transition_levels": [{"charges": "+1/0", "above_valence_band_eV": 0.57, "below_conduction_band_eV": 0.0, "kind": "shallow donor"}]}, "structure": {"cell": {"a": 6.085, "c": 12.134}, "sites": [["Nb", "8d", 0.2532, 0.25, 0.125], ["Ni", "4a", 0, 0, 0], ["Ru", "4b", 0, 0, 0.5], ["Sn", "8d", 0.7626, 0.25, 0.125]], "relaxed_in": "r²SCAN", "starting_structure": "a calculated one from the Open Quantum Materials Database"}, "ground_state": {"method": "r²SCAN", "program": "our DFT code", "energy_above_hull_meV_per_atom": 0, "magnetic_order": "none"}, "notes_on_the_results": {"notes": ["VASP then ran HSE06 on two of the defect's structures and on the perfect cell, with the atoms held. Those are the states that were stable in r²SCAN or might become so, and the hybrid hasn't tested any other charge. The valence-band top is the perfect cell's highest level, moved by r²SCAN's step from its k-point to the true top, and the gap of 0.6 eV is HSE06's by our DFT code. These values leave out spin–orbit coupling, which hardly changes the ground state's gap.", "As the Fermi level rises through the gap, the defect's charge goes from +1 to 0. (+1/0) is shallow: no deeper state of its electron was found, and a hydrogen-like model with a calculated band mass of 0.73 free-electron masses binds it by under 0.01 eV. No negative state was found to be stable in the gap.", "Counting from the valence-band top, the study from r²SCAN's energies, in the same gap, has (+1/0) shallow, under 0.01 eV from the conduction-band bottom by a hydrogen-like model.", "At a charge of +1, it has 1 Ru at 1.68 Å.", "In HSE06 some of the charge is in a band at a charge of 0, so that state is left out.", "These further numbers aren't settled. A state at a charge of 0 isn't counted, since some of the charge is in a band. If it is counted, then by HSE06's own states, at +1 and 0, (+1/0) lies 0.04 eV below the conduction-band bottom. The energy of so spread an electron depends on the cell. At its one k-point, the perfect crystal's lowest empty level lies 0.15 eV above the conduction-band bottom, and the electron gains up to 0.12 eV by exchange with itself."]}, "run_times": {"this_property": ["Our DFT code, r²SCAN single point (12 atoms, 75 k-points): 10 s on 4 vCPUs (AMD EPYC).", "Our DFT code, HSE06 single point with band energies (12 atoms, 75 k-points, bands at 5 k-points): 2.4 min on 16 vCPUs (AMD EPYC).", "Our DFT code, r²SCAN single point with band energies (12 atoms, 75 k-points, bands at 4 k-points): 8 s on 4 vCPUs (AMD EPYC).", "Our DFT code, r²SCAN DFPT Γ-point phonons, permittivity and Born charges with their ground state (12 atoms, 200 k-points, further k-points of its own for the field's response): 2.6 min on 16 vCPUs (AMD EPYC).", "pydefect, finite-size charge corrections, 14 runs: 2 s each on 4 vCPUs (AMD EPYC), summing to 28 s.", "Its runs, timed or not, include those on the perfect crystal, and the semilocal search for the defect's structures."]}}